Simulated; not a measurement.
{"material": "AlN with B on 16.7% of the cation sites and Lu on 16.7% of the cation sites, stress-free", "series": ["AlN with 8 B on cation sites and 8 X on cation sites, in a cell of 48 formula units, stress-free: the element X changes", "AlN with n B on cation sites and n Lu on cation sites, in a cell of 48 formula units, stress-free: the number n changes"], "method": "Plane-wave PAW DFT in our DFT code, with static nuclei, in a neutral periodic cell of 48 formula units, Al32B8Lu8N48. Structures were searched with the learned potential PET-MAD, which also proposed the steps, and relaxed on r²SCAN+rVV10's forces at the k-point (¼, ¼, ¼). Values in r²SCAN, PBEsol and LDA are each relaxed again in that functional, on its own lattice, and HSE06's are single points on the r²SCAN+rVV10 structures. Energies, gaps and charges are taken on four k-points that include Γ, after a search for lower electronic states, which also tries spin in the main method, and in the others if the gap is narrow. A gap is between the last filled and the first empty level there, a defect's included. The smooth cutoff is centred at 570 eV, or 510 eV in HSE06. The cell's size and c/a are free, and it keeps its hexagonal shape. The cations are in one fixed quasi-random arrangement. Coordinations are Hoppe's effective ones, with their weighted bond lengths. The dopants' and vacancies' sites aren't searched again in the reversed state, so it can differ in energy. Uniform reversal is a climbing elastic band on which the columns of atoms along c are held in step. The atoms are otherwise free. A barrier is its top over the starting state. That top wasn't tested for a second unstable direction, so a lower way may lie beside it. The polarisation is half the charge that a reversal moves along c, by Berry phases. Those phases, and the images' and the reversed state's energies, are at (¼, ¼, ¼). The steepest slope is the field along c at which the band's own path would run downhill throughout. Nothing is relaxed in a field, so it only estimates the intrinsic coercive field. Real films switch by nuclei and moving walls, at lower fields. The free path holds no atoms, and its barrier depends on the cell's size. It was searched with PET-MAD, on which its way between the saddles rests. The other methods have only the saddle that is highest in the main one.", "known_errors": ["The checks against measurements give mean differences, for r²SCAN+rVV10 unless another method is named. Our marks were set beforehand. A value's is in brackets, and changes between compositions or stresses have to be within 50% of their size, with 80% going the right way.", "The polarisation, against the remanent one of AlScN, AlBN, AlYN, AlGdN, GaScN and ZnMgO films: 7% off on 15 values (mark 10%); the changes are 37% off; 6 of 6 go the right way. This met our marks.", "The steepest slope of a uniform reversal's energy against its polarisation, in stress-free cells, against alloy films' coercive fields: 4.0 times as large on 9 values (mark 50%). This missed our marks. In clamped AlScN it's 6 times. Films switch by nuclei and moving walls.", "That slope's relative changes, against those of coercive fields: the changes are 39% off; 12 of 14 go the right way. This met our marks.", "Barriers have no measured values. Other dopants weren't checked, nor the effects of vacancies.", "VASP's r²SCAN+rVV10 differs by 1% on 6 barriers (of 228 meV per formula unit on average).", "In undoped crystals, on 24 barriers (of 409 meV per formula unit on average), the differences from the RPA are 3% for r²SCAN+rVV10, 4% for r²SCAN, 8% for PBEsol, 4% for LDA and 2% for HSE06.", "The free path is searched twice, the second time harder, and the lower sound one is kept. ", "Our DFT code warns that the Berry phases' mesh is coarse, but 2×2×4 k-points changed 7 polarisations by 0.2% at most.", "Another quasi-random arrangement of the dopants changed 12 uniform barriers by 4% on average, and 19 meV per formula unit at most."], "starting_state": {"r²SCAN+rVV10": {"a_A": 3.157, "c_A": 4.919, "c_over_a": 1.558, "mean_u": 0.388, "least_and_most_buckling_of_a_column_A": [0.14, 0.85], "volume_per_cation_site_A3": 21.23, "by_element": {"Al": {"coordination": 3.9, "bond_A": 1.899, "bader_charge_e": 2.49}, "B": {"coordination": 3.3, "bond_A": 1.553, "bader_charge_e": 2.23}, "Lu": {"coordination": 4.1, "bond_A": 2.151, "bader_charge_e": 1.93}, "N": {"coordination": 2.8, "bond_A": 1.773, "bader_charge_e": -2.35}}}, "gap_eV": {"r²SCAN+rVV10": 3.24, "HSE06": 3.98}}, "uniform_reversal": {"by the layered hexagonal structure": {"motion": "Each buckled layer flattens, and buckles the other way.", "barrier_meV_per_formula_unit": {"r²SCAN+rVV10": 255.2, "r²SCAN": 255.8, "PBEsol": 237.5, "LDA": 229.5, "HSE06": 256.0}, "polarisation_uC_per_cm2": {"r²SCAN+rVV10": 123.4, "r²SCAN": 123.2, "PBEsol": 122.4, "LDA": 124.7}, "reversed_state's_energy_meV_per_formula_unit": {"r²SCAN+rVV10": -16.6, "r²SCAN": -15.8, "PBEsol": -17.2, "LDA": -14.6}, "no_field": "In r²SCAN+rVV10, r²SCAN, PBEsol and LDA the band takes another way, or is too irregular for one.", "r²SCAN+rVV10": {"note": "A structure on the way lies below both polar states, so they're only metastable against it.", "anions'_mean_travel_against_the_cations_A": 1.092, "effective_charge_of_an_anion_over_that_travel_e": -2.99, "images": {"charge_switched_uC_per_cm2": [0.0, 2.6, 8.6, 18.2, 33.1, 52.1, 73.0, 95.2, 118.0, 140.4, 162.1, 184.2, 205.7, 223.0, 234.5, 241.7, 246.6, 248.9, 248.2, 247.5, 247.4, 246.3, 246.9, 247.0, 246.8], "energy_meV_per_formula_unit": [0.0, 5.9, 24.4, 55.8, 101.3, 153.7, 198.7, 229.8, 248.0, 255.5, 247.8, 218.6, 167.9, 112.8, 65.6, 27.9, 3.9, -5.4, -3.2, -3.9, -18.1, -20.8, -19.0, -15.4, -16.6], "largest_force_left_eV_per_A": 0.08}}, "top": {"r²SCAN+rVV10": {"a_A": 3.289, "c_A": 4.531, "c_over_a": 1.378, "mean_u": 0.5149, "least_and_most_buckling_of_a_column_A": [-0.28, -0.01], "volume_per_cation_site_A3": 21.22, "by_element": {"Al": {"coordination": 3.9, "bond_A": 1.914, "bader_charge_e": 2.5}, "B": {"coordination": 2.5, "bond_A": 1.455, "bader_charge_e": 2.21}, "Lu": {"coordination": 4.6, "bond_A": 2.184, "bader_charge_e": 1.95}, "N": {"coordination": 2.9, "bond_A": 1.765, "bader_charge_e": -2.36}}}, "gap_eV": {"r²SCAN+rVV10": 2.62, "HSE06": 3.33}}}}, "lowest_free_path_found": {"search": "PET-MAD relaxed 10 paths, towards 1 reversed state. The one that was kept, by its r²SCAN+rVV10 top, began as the route by the layered hexagonal structure, taken by single columns. It has 21 high summits in PET-MAD, of which r²SCAN+rVV10 refined 1.", "barrier_meV_per_formula_unit": {"r²SCAN+rVV10": 38.0, "r²SCAN": 30.1, "PBEsol": 47.0, "HSE06": 27.0}, "PET-MAD": {"deepest_well_on_the_way_under_both_polar_states_meV_per_formula_unit": 6}, "r²SCAN+rVV10": {"barrier_eV_per_cell": 1.82, "barrier_over_the_lowest_uniform_one": 0.15, "columns_at_the_top": {"under a fifth of the way": 9, "on their way": 1, "over four fifths of the way": 14}}, "top": {"r²SCAN+rVV10": {"a_A": 3.211, "c_A": 4.933, "c_over_a": 1.536, "mean_u": 0.5199, "least_and_most_buckling_of_a_column_A": [-0.79, 1.0], "volume_per_cation_site_A3": 22.03, "by_element": {"Al": {"coordination": 3.8, "bond_A": 1.89, "bader_charge_e": 2.49}, "B": {"coordination": 2.9, "bond_A": 1.49, "bader_charge_e": 2.26}, "Lu": {"coordination": 4.4, "bond_A": 2.197, "bader_charge_e": 1.97}, "N": {"coordination": 2.6, "bond_A": 1.734, "bader_charge_e": -2.37}}}, "gap_eV": {"r²SCAN+rVV10": 3.09, "HSE06": 3.83}}}, "changes": {"from": "AlN, stress-free", "the barrier to uniform reversal by the layered hexagonal structure, in meV per formula unit": {"r²SCAN+rVV10": 29.0, "r²SCAN": 21.0, "PBEsol": 43.0, "LDA": 35.4, "HSE06": 32.4, "methods_agree_on_the_sign": "yes"}, "the barrier on the lowest free path found, in meV per formula unit": {"r²SCAN+rVV10": -57.0, "r²SCAN": -61.3, "PBEsol": -45.5, "HSE06": -65.0, "methods_agree_on_the_sign": "yes among these, but there is no value in LDA"}, "the polarisation that reverses by the layered hexagonal structure, in μC/cm²": {"r²SCAN+rVV10": -11.6, "r²SCAN": -11.5, "PBEsol": -11.4, "LDA": -11.3, "methods_agree_on_the_sign": "yes"}}, "r²SCAN+rVV10_structure_at_the_top_by_the_layered_hexagonal_structure": {"cell_A": [[9.866, 0.0, 0.0], [0.0, 11.392, 0.0], [0.0, 0.0, 9.061]], "fractional_positions": {"Al": "0.9963 0.9942 0.9717; 0.1658 0.2365 0.9476; 0.0034 0.1703 0.2143; 0.0035 0.0063 0.4666; 0.1675 0.2345 0.4965; 0.9990 0.1557 0.7232; 0.2152 0.3777 0.7258; 0.0154 0.6591 0.2294; 0.1689 0.9253 0.2381; 0.9983 0.4835 0.5086; 0.9549 0.6494 0.7164; 0.1881 0.9503 0.7054; 0.3259 0.1745 0.2325; 0.4958 0.3959 0.2181; 0.4984 0.2365 0.4721; 0.3505 0.4923 0.9535; 0.5123 0.7616 0.9781; 0.5041 0.9330 0.2150; 0.4994 0.7674 0.4453; 0.4990 0.9355 0.7123; 0.8223 0.2305 0.9561; 0.6686 0.1498 0.2423; 0.6713 0.9905 0.4683; 0.8313 0.2427 0.4816; 0.6591 0.1498 0.6865; 0.8063 0.4042 0.7209; 0.6628 0.4990 0.9882; 0.8458 0.9124 0.2234; 0.6600 0.4983 0.4495; 0.8389 0.7491 0.4783; 0.6561 0.6740 0.7145; 0.8359 0.9113 0.7189", "B": "0.1737 0.4061 0.2205; 0.2709 0.0338 0.0233; 0.3335 0.0104 0.4235; 0.3483 0.1445 0.6913; 0.5095 0.4670 0.7084; 0.3558 0.7462 0.7074; 0.6253 0.0142 0.9652; 0.8417 0.7529 0.9594", "Lu": "0.0041 0.4860 0.9499; 0.1674 0.7605 0.9576; 0.1691 0.7601 0.4838; 0.4889 0.2338 0.9482; 0.3355 0.6506 0.2152; 0.3324 0.4881 0.4820; 0.8464 0.4064 0.2267; 0.6828 0.6790 0.2163", "N": "0.0056 0.0073 0.2174; 0.1532 0.2733 0.2316; 0.9971 0.1656 0.4943; 0.1515 0.3936 0.5393; 0.0056 0.9904 0.7337; 0.1999 0.2112 0.7235; 0.9960 0.1645 0.9571; 0.1964 0.3957 0.9323; 0.0506 0.4939 0.2368; 0.1601 0.7615 0.2226; 0.9968 0.6484 0.5090; 0.1867 0.9522 0.4658; 0.9631 0.4902 0.7260; 0.2249 0.7851 0.7224; 0.9658 0.6748 0.9477; 0.1826 0.9470 0.9871; 0.3339 0.0044 0.2417; 0.5046 0.2307 0.2284; 0.3303 0.1491 0.4591; 0.5154 0.3982 0.4514; 0.3464 0.0236 0.7295; 0.4819 0.2129 0.7012; 0.3027 0.1499 0.0256; 0.5056 0.4165 0.0020; 0.3109 0.4556 0.2212; 0.4998 0.7734 0.2091; 0.3530 0.6730 0.4670; 0.4758 0.9323 0.4684; 0.3745 0.4731 0.7251; 0.4927 0.7644 0.7311; 0.3533 0.6567 0.9754; 0.5309 0.9286 0.9727; 0.6771 0.9873 0.2533; 0.8318 0.2249 0.2255; 0.6693 0.1596 0.4721; 0.8248 0.4100 0.4811; 0.6731 0.9891 0.6928; 0.8200 0.2380 0.7235; 0.6761 0.1264 0.9735; 0.8097 0.3952 0.9686; 0.6549 0.4960 0.2232; 0.8706 0.7514 0.2631; 0.6573 0.6702 0.4751; 0.8503 0.9164 0.4745; 0.6433 0.5007 0.7232; 0.8175 0.7518 0.6939; 0.6910 0.6796 0.9585; 0.8576 0.8804 0.9776"}}, "notes_on_the_results": {"doubts": ["In LDA no saddle was found near the free path's top, so it has no value there."]}, "run_times": ["one route's r²SCAN+rVV10 relaxations and elastic bands in our DFT code, with starts and steps from PET-MAD (96 atoms): 2,573 s on 8 vCPUs (AMD EPYC 9755).", "a search for paths with PET-MAD, and its r²SCAN+rVV10 saddles in our DFT code, 2 runs (96 atoms): 2,042 to 4,827 s each on 16 vCPUs (Intel Xeon 6975P-C).", "r²SCAN+rVV10 single points in our DFT code, with a search for lower electronic states and Bader charges (96 atoms): 596 s on 8 vCPUs (AMD EPYC 9755).", "the phases, bands and saddle relaxed again in r²SCAN, in our DFT code, with steps from PET-MAD (96 atoms): 1,370 s on 8 vCPUs (AMD EPYC 9755).", "r²SCAN single points in our DFT code, with a search for lower electronic states (96 atoms): 97 s on 8 vCPUs (AMD EPYC 9755).", "the phases, bands and saddle relaxed again in PBEsol, in our DFT code, with steps from PET-MAD (96 atoms): 1,103 s on 8 vCPUs (AMD EPYC 9755).", "PBEsol single points in our DFT code, with a search for lower electronic states (96 atoms): 77 s on 8 vCPUs (AMD EPYC 9755).", "the phases, bands and saddle relaxed again in LDA, in our DFT code, with steps from PET-MAD (96 atoms): 1,404 s on 8 vCPUs (AMD EPYC 9755).", "LDA single points in our DFT code, with a search for lower electronic states (96 atoms): 78 s on 8 vCPUs (AMD EPYC 9755).", "HSE06 single points in our DFT code, with a search for lower electronic states (96 atoms): 40 s on one H100.", "r²SCAN+rVV10 single points in our DFT code, with a search for lower electronic states and Berry phases (96 atoms): 458 s on 8 vCPUs (AMD EPYC 9755).", "r²SCAN single points in our DFT code, with a search for lower electronic states and Berry phases (96 atoms): 288 s on 8 vCPUs (AMD EPYC 9755).", "PBEsol single points in our DFT code, with a search for lower electronic states and Berry phases (96 atoms): 264 s on 8 vCPUs (AMD EPYC 9755).", "LDA single points in our DFT code, with a search for lower electronic states and Berry phases (96 atoms): 251 s on 8 vCPUs (AMD EPYC 9755)."]}